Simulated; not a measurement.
{"formula": "CsNaCeS3", "space_group": "P2_1/m", "property": "refractive index and optical absorption", "method": {"name": "r²SCAN+rVV10 by independent particles, moved to HSE06's gap, without excitons, local fields, phonons or spin–orbit coupling", "program": "dft", "known_error": "In our tests on 54 crystals with direct gaps over 1.2 eV, it missed the refractive index measured below the gap by 3% on average, while Abbe numbers were about a quarter too high, and absorption near the edge was often only half the measured."}, "notes": ["r²SCAN+rVV10 misplaces the f levels of Ce, so the transitions from or to them are unreliable.", "The onsets share the error of HSE06's gap. In our three tests on gaps that end in an empty f level, HSE06 without spin–orbit coupling lay 0 to 1.1 eV above the measured optical gap.", "The remaining notes are on the crystal's structure and ground state.", "r²SCAN leaves the 4f electron of trivalent Ce at the Fermi level, which can make an insulator a metal. A partly filled 4f shell has several states in r²SCAN, and a calculation can end in one that is up to 0.1 eV per atom above the lowest.", "The gap in r²SCAN+rVV10 is typically 20 to 30% too narrow, by our tests."], "caution": "Some of these results are doubtful; see the notes after them.", "values": {"refractive_index_at_long_wavelengths": 2.19, "electronic_permittivity": 4.79, "refractive_index_at_589_nm": 2.43, "refractive_index_at_589_nm_by_polarisation": {"at 21° from a": 2.21, "at 38° from c": 2.51, "along b": 2.55}, "birefringence_at_long_wavelengths": 0.201, "birefringence_at_589_nm": 0.342, "abbe_number": null, "onset_of_direct_absorption_at_1_per_μm_eV": 2.5, "onset_above_band_gap_eV": 0.24, "onset_of_direct_absorption_at_10_per_μm_eV": 2.63, "direct_absorption_at_589_nm_per_μm": 0, "efficiency_of_an_ideal_solar_cell_0.5_μm_thick_by_direct_absorption_percent": 11.4}, "structure": {"cell": {"a": 8.949, "b": 4.278, "c": 9.901, "beta": 107.49}, "sites": [["Cs", "2e", 0.2351, 0.25, 0.2668], ["Na", "2e", 0.0689, 0.25, 0.6032], ["Ce", "2e", 0.6807, 0.25, 0.1444], ["S", "2e", 0.1358, 0.25, 0.8829], ["S", "2e", 0.5234, 0.25, 0.8595], ["S", "2e", 0.7681, 0.25, 0.4256]], "relaxed_in": "r²SCAN+rVV10", "starting_structure": "a calculated one from the Alexandria database"}, "ground_state": {"method": "r²SCAN+rVV10", "program": "dft", "energy_above_hull_meV_per_atom": 104, "magnetic_order": "none"}, "notes_on_the_results": {"notes": ["Every transition is moved up by 1.04 eV, which makes the least direct gap 2.37 eV, as in HSE06. The band gap in HSE06 is 2.25 eV, and without phonons nothing is absorbed between the two.", "The transition across r²SCAN+rVV10's least direct gap, at Γ, is forbidden or nearly so: its Kane energy 2|p|²/m is under 0.01 eV. The first transition at that point whose mean Kane energy is 1 eV or more lies 2.66 eV higher.", "Some polarisation reaches 1 per μm at 2.48 eV, and at 2.60 eV all of them do, a spread of 0.12 eV. The first polarisation lies along b and the last at 28° from a, 90° apart.", "Up to 9 eV, the mean ε₂, smoothed by 0.1 eV, has peaks of 4.2 at 3.0 eV, 3.5 at 3.6 eV, 3.5 at 5.6 eV and 5.0 at 8.2 eV.", "The mean index rises by 0.5234 from 656 to 486 nm, for an Abbe number of 2.7, which doesn't count, since the crystal absorbs at or near those wavelengths.", "Sunlight (AM1.5G) offers 9.7 mA/cm² above the band gap of 2.25 eV, of which a film 500 nm thick on a mirror, with no reflection at its front, absorbs 6.4 by direct transitions. With only the radiative loss of a perfect absorber with that gap, a film's efficiency would be 11.4%.", "Spin–orbit coupling, which is left out, narrows the band gap by 0.09 eV, and may move the onsets by as much.", "The remaining notes are on the crystal's structure and ground state.", "Its Ce comes out tetravalent, with no moment, which is doubtful in a compound without N, O, F or Cl: in our tests Ce was trivalent in all 30 such compounds that had a gap and a measured structure, though most of their formulas ask for that. So the real crystal, if it exists, may have moments on Ce, and then a narrower gap or none, whatever the method's usual error."]}, "run_times": {"this_property": ["HSE06 single point with band energies (12 atoms, 48 k-points, bands at 4 k-points): 2.6 min on 16 vCPUs (Intel Xeon).", "r²SCAN+rVV10 single point with independent-particle optics (12 atoms, 48 k-points, 136 bands, k·p interpolation between the k-points): 2.0 min on 4 vCPUs (Intel Xeon).", "r²SCAN+rVV10 single point with independent-particle optics (12 atoms, 48 k-points, 1 k-point for the optics, 44 empty bands): 64 s on 4 vCPUs (Intel Xeon).", "Together these used 53 vCPU-minutes."]}}